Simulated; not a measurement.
{"formula": "C6H18O6P3RuS6", "space_group": "C2/c", "property": "magnetic ground state among collinear orders", "method": {"name": "r²SCAN+rVV10", "program": "dft", "known_error": "On insulators without a U in our tests, it told rightly whether a magnet has a net moment or is an antiferromagnet in 124 of 135, missed measured ordered moments by 0.4 μB on average, and gave an order to 9 of 22 that really have none. Its competing phases and elements may have used any of our builds. Put on one zero, their energies agreed within 0.13 meV per atom in nine of ten, but about one magnetic run in fifty ended in another state."}, "notes": ["The moments are spins alone, and a site's is that within a sphere whose radius is about 0.4 of its atom's shortest bond.", "This is the lowest state found from ten collinear starts.", "Without a U, the gap in r²SCAN+rVV10 of a compound with moments on an open d shell can be several times too narrow."], "caution": "Some of these results are doubtful; see the notes after them.", "structure": {"cell": {"a": 13.823, "b": 10.995, "c": 12.574, "beta": 96.43}, "sites": [["Ru", "4e", 0, 0.1593, 0.25], ["H", "8f", 0.0823, 0.1346, 0.9885], ["H", "8f", 0.081, 0.3992, 0.4523], ["H", "8f", 0.0818, 0.1988, 0.8577], ["H", "8f", 0.1074, 0.2984, 0.6613], ["H", "8f", 0.1015, 0.4464, 0.991], ["H", "8f", 0.1605, 0.2596, 0.9677], ["H", "8f", 0.1822, 0.4801, 0.4096], ["H", "8f", 0.209, 0.3029, 0.7627], ["H", "8f", 0.2224, 0.2378, 0.6349], ["C", "8f", 0.1071, 0.4874, 0.4279], ["C", "8f", 0.1265, 0.1776, 0.9326], ["C", "8f", 0.186, 0.308, 0.677], ["P", "4e", 0, 0.436, 0.25], ["P", "8f", 0.1829, 0.0258, 0.351], ["O", "8f", 0.047, 0.468, 0.834], ["O", "8f", 0.2056, 0.0981, 0.913], ["O", "8f", 0.2083, 0.4267, 0.6371], ["S", "8f", 0.0943, 0.3212, 0.1915], ["S", "8f", 0.0909, 0.1315, 0.4228], ["S", "8f", 0.1213, 0.0074, 0.201]], "relaxed_in": "r²SCAN+rVV10", "starting_structure": "a measured one from the Crystallography Open Database"}, "values": {"magnetic_order": "ferromagnetic", "kind_of_order_is_decided_in_this_method": false, "net_moment_μB_per_formula_unit": 1.0, "magnetisation_T": 0.025, "site_moments_μB": {"Ru": 0.68}}, "ground_state": {"method": "r²SCAN+rVV10", "program": "dft", "energy_above_hull_meV_per_atom": 155}, "notes_on_the_results": {"notes": ["Its volume ends 7% smaller than in the measured structure from which it began. The calculation leaves out thermal and zero-point expansion.", "The magnetic order is undecided, since the lowest states are too close to rank with confidence. One of them has opposed spins and no net moment, and the values are for another. The spins lie 7.2 Å or more apart and hardly couple, so they would be paramagnetic at all but the lowest temperatures.", "The ground state leaves out spin–orbit coupling, which is strong on Ru, and can change or remove the moments, and with them the order and any gap."]}}